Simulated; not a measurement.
{"formula": "CoRu2B2", "space_group": "P4/mbm", "property": "magnetocrystalline anisotropy and orbital moments", "method": {"name": "r²SCAN with spin–orbit coupling, in the projected form, by second variation, summed by tetrahedra, without the spins' canting", "program": "dft", "known_error": "On 20 ferromagnetic metals in our tests, given their measured structures and orders, it had the measured easy direction for 16 and the anisotropy constant within a factor of two for 10, but another order can reverse its sign. r²SCAN has no unique form for spins that can tilt. On 60 random magnets with small cells, in the DFT code but with smearing, older PAW data and coarser k-meshes, the spin–orbit part in its multicollinear form, which we trust less, differed from the projected form's by a median of 21%, and had the other sign for 6."}, "notes": ["In the calculated order, spins are opposed in all of the Co–Co pairs at 3.41 Å and in none at 3.76 Å. The real crystal's pattern can be another.", "The anisotropy is for 0 K, and includes the dipolar energy. We haven't tested the orbital moments against measurements.", "The remaining notes are on the crystal's structure and ground state.", "r²SCAN puts the magnetic metals Cr, Fe and Co too low in energy beside many of their compounds, so one that has been made can seem unstable, most of all where that element is among its competing phases.", "r²SCAN can give a metal moments that are too large, or that the real one lacks, and can choose the wrong order."], "caution": "Some of these results are doubtful; see the notes after them.", "values": {"anisotropy_constant_MJ_per_m3": 0.07, "anisotropy_energy_meV_per_magnetic_atom": 0.021, "easy_axis": "c", "direction_is_clear_of_the_k_point_error": true, "orbital_moments_μB": {"spins along c": {"Co": 0.036}, "spins along a": {"Co": 0.043}}}, "structure": {"cell": {"a": 5.317, "c": 3.405}, "sites": [["Co", "2a", 0, 0, 0], ["Ru", "4h", 0.1784, 0.6784, 0.5], ["B", "4g", 0.3767, 0.8767, 0]], "relaxed_in": "r²SCAN", "starting_structure": "a calculated one from the Alexandria database"}, "ground_state": {"method": "r²SCAN", "program": "dft", "energy_above_hull_meV_per_atom": 103, "magnetic_order": "antiferromagnetic"}, "notes_on_the_results": {"notes": ["Spin–orbit coupling is added to the collinear state by second variation. In r²SCAN the spin moments within atomic spheres are Co ±1.21 μB.", "The easy axis is c. Spins at right angles to it, along a, cost 0.0212 meV per magnetic atom more, so K = 0.070 MJ/m³, to within about 0.032 from the k-points and how they are summed.", "In meV per magnetic atom, the energy along a less that along c is made of +0.0125 from spin–orbit coupling in second variation with smearing, +0.0176 from removing the smearing and −0.0090 from the dipolar fields between the atoms (without a sample's shape). Half the change in each element's spin–orbit energy is Co +0.0984, Ru −0.0754, B −0.0002. That splits what two elements cause together equally between them, and would add up to the first part if second order were exact. The shares leave out what removing the smearing adds, so they are at best a rough guide to which element causes the anisotropy.", "Orbital moments are means over a site's atoms, projected on orthogonalised (Löwdin) atomic orbitals, in second variation, and positive where parallel to the atom's spin.", "The elements' parts nearly cancel, so second variation may be far off a self-consistent result.", "The dipolar part is summed over the spin density of the run without spin–orbit coupling. It leaves out each atom's field on itself, taking an atom to be all the points that lie nearest to it. With touching spheres as the atoms, it would be −0.0087 meV per magnetic atom, in place of −0.0090.", "In its projected form, r²SCAN sees the spin density only along the direction that is being tested, so a tilt of the spins away from that direction has no exchange field. Symmetry lets the spins cant when they lie along some of these directions. The projected form leaves out the energy of that canting, which can exceed the whole anisotropy, and reverse its sign.", "By the DFT code's own check, second variation's spin–orbit part may be off even in sign, through terms of higher order in the coupling or too coarse a k-mesh.", "The finest k-mesh has 1,728 points. The directions' energies are summed on it by tetrahedra, which have no smearing but converge more slowly with the k-mesh. The density, the spin and orbital moments and the elements' shares have a Gaussian smearing of 0.1 eV. The PAW data and the cutoff, of 561 eV, are the defaults of the DFT code."]}, "run_times": {"this_property": ["r²SCAN single point (20 atoms, 216 k-points, spin-polarised): 30 s on 4 vCPUs (Intel Xeon).", "NumPy and SciPy, dipolar sum over the spin density: 10 s on 4 vCPUs (Intel Xeon).", "r²SCAN single point with force-theorem magnetic anisotropy, continued from the converged state (20 atoms, 216 k-points, 1,728-point k-mesh for the non-self-consistent bands, spin-polarised): 5.9 min on 4 vCPUs (Intel Xeon).", "Together these used 26 vCPU-minutes."]}}